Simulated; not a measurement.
{"formula": "Ti5Zn6In", "space_group": "Immm", "property": "relaxed structure and formation energy", "method": {"name": "r²SCAN", "program": "dft", "known_error": "On alloys and other crystals with few anions or none in our tests, it missed measured formation enthalpies by 0.05 eV per atom and volumes by 1.5% on average. Its competing phases and elements may have used any of our builds. Put on one zero, their energies agreed within 0.13 meV per atom in nine of ten, but about one magnetic run in fifty ended in another state."}, "notes": ["A learned potential took the relaxation's first steps, and DFT finished it. No distortion of lower symmetry was looked for, except any that an order of spins or orbitals brings, so the crystal may be unstable against one.", "The hull is built from a list of measured and predicted phases of these elements, in the same method. Most of those were relaxed by a learned potential and then loosely by DFT, which in a few left the potential's cell as it was.", "In our tests the cohesive energies of 22 transition metals missed by 0.4 eV per atom on average, and a compound carries its elements' errors in proportion.", "The states at the Fermi level are averaged over about 0.1 eV.", "A label such as Ti1 counts that element's sites, in the structure's order.", "The formation energy is relative to ω-Ti (lower in r²SCAN than its usual form), hcp Zn and tetragonal In.", "Our list of phases has no other structure of this formula, so none was compared.", "r²SCAN can give a metal moments that are too large, or that the real one lacks, and can choose the wrong order."], "structure": {"cell": {"a": 4.019, "b": 7.752, "c": 12.197}, "sites": [["Ti", "2a", 0, 0, 0], ["Ti", "4i", 0, 0, 0.328], ["Ti", "4j", 0.5, 0, 0.1637], ["Zn", "4h", 0, 0.2543, 0.5], ["Zn", "8l", 0, 0.2481, 0.1704], ["In", "2d", 0.5, 0, 0.5]], "relaxed_in": "r²SCAN", "before_relaxation": {"source": "a calculated one from the Alexandria database", "space_group": "Immm", "cell": {"a": 4.017, "b": 7.847, "c": 12.247}, "sites": [["Ti", "2a", 0, 0, 0], ["Ti", "4i", 0, 0, 0.3284], ["Ti", "4j", 0.5, 0, 0.1614], ["Zn", "4h", 0, 0.2553, 0.5], ["Zn", "8l", 0, 0.2482, 0.1715], ["In", "2d", 0.5, 0, 0.5]]}}, "values": {"formation_energy_eV_per_atom": -0.206, "energy_above_hull_meV_per_atom": 77, "cohesive_energy_eV_per_atom": 3.09, "band_gap_eV": 0.0, "states_at_fermi_level_per_eV_per_atom": 0.4, "unenhanced_sommerfeld_coefficient_mJ_per_K2_per_mol_of_atoms": 0.95, "density_g_per_cm3": 6.52, "volume_Å3_per_atom": 15.83, "magnetic_order": "antiferromagnetic", "kind_of_order_is_decided_in_this_method": true, "net_moment_μB_per_formula_unit": 0.0, "dimensions_of_bonding": 3, "is_polar": false, "nearest_neighbours_Å": {"Ti–Zn": 2.72, "Zn–In": 2.81}, "neighbours": {"Ti1": "8 Zn (4 at 2.77 and 4 at 2.83 Å) and 4 Ti at 2.83 Å [cuboctahedron]", "Ti2": "8 Zn (2 at 2.72, 4 at 2.80 and 2 at 2.88 Å), 2 Ti at 2.84 Å and 2 In at 2.90 Å [cuboctahedron]", "Ti3": "8 Zn (2 at 2.76, 4 at 2.78 and 2 at 2.81 Å) and 4 Ti (2 at 2.83 and 2 at 2.84 Å) [cuboctahedron]", "Zn1": "6 Ti (2 at 2.76, 2 at 2.77 and 2 at 2.88 Å), 2 In at 2.81 Å and 4 Zn at 2.89 Å [cuboctahedron]", "Zn2": "7 Ti at 2.72 to 2.83 Å, 4 Zn (2 at 2.79 and 2 at 2.89 Å) and 1 In at 2.85 Å [cuboctahedron]", "In": "8 Zn (4 at 2.81 and 4 at 2.85 Å) and 4 Ti at 2.90 Å [cuboctahedron]"}, "lowest_mixture_of_other_formulas": [{"formula": "TiZn2", "space_group": "P6_3/mmc", "share_of_atoms": 0.5, "formation_energy_eV_per_atom": -0.29, "structure_is_from": "the Materials Project"}, {"formula": "Ti2ZnIn", "space_group": "P4/mmm", "share_of_atoms": 0.333, "formation_energy_eV_per_atom": -0.283, "structure_is_from": "Alexandria"}, {"formula": "TiZn", "space_group": "P4/mmm", "share_of_atoms": 0.167, "formation_energy_eV_per_atom": -0.263, "structure_is_by_analogy": true}], "energy_above_that_mixture_meV_per_atom": 77}, "run_times": {"relaxation_and_ground_state": ["The learned potential PET-MAD, first guess at the structure, which DFT may not use (12 atoms): 10 s on 4 vCPUs (AMD EPYC).", "r²SCAN single point, 2 runs (12 atoms): 14 s (48 k-points, spin-polarised) and 14 s (288 k-points, light settings) on 4 vCPUs (AMD EPYC).", "r²SCAN single point, 31 runs (spin-polarised): from 10 s (12 atoms, 288 k-points, light settings) to 52 s (24 atoms, 144 k-points, light settings) on 16 vCPUs (AMD EPYC), summing to 12 min.", "r²SCAN relaxation, 2 runs (spin-polarised, 5 steps): 24 s (12 atoms, 189 k-points) and 94 s (24 atoms, 270 k-points) on 16 vCPUs (AMD EPYC).", "r²SCAN single point with band energies (24 atoms, 270 k-points, bands at 126 k-points, spin-polarised): 77 s on 16 vCPUs (AMD EPYC).", "Together these used 4.1 vCPU-hours."]}}